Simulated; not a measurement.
{"formula": "Hf6ZnSe2", "space_group": "P-62m", "property": "electric field gradients and quadrupole couplings", "method": {"name": "r²SCAN", "program": "dft", "known_error": "In our tests on 74 crystals, 83 quadrupole couplings of various elements lay typically 10% from the measured ones, and within 25% four times in five, though small ones can be far off."}, "notes": ["The gradients are for atoms at rest. Vzz is the tensor's principal value of largest size. A coupling is the size of eQVzz/h, for the isotope's tabulated quadrupole moment Q (Stone, IAEA, INDC(NDS)-0833, 2021). A site's number counts its element's sites in the structure's order.", "Spin–orbit coupling is left out, which can move the gradients at and beside Hf. In our tests it moved some heavy elements' by next to nothing, and Bi's in Bi₂Se₃ by over half."], "caution": "Some of these results are doubtful; see the notes after them.", "structure": {"cell": {"a": 7.258, "c": 3.782}, "sites": [["Hf", "3f", 0.412, 0, 0], ["Hf", "3g", 0.7504, 0, 0.5], ["Zn", "1a", 0, 0, 0], ["Se", "2d", "1/3", "2/3", 0.5]], "relaxed_in": "r²SCAN", "starting_structure": "a guess, made by putting other elements into a known structure and scaling its cell"}, "values": {"sites": {"Hf1": {"Vzz_1e21_V_per_m2": -32.2, "asymmetry": 0.26, "isotope": "177Hf", "quadrupole_coupling_size_MHz": 2625, "highest_NQR_line_MHz": 559}, "Hf2": {"Vzz_1e21_V_per_m2": -9.79, "asymmetry": 0.41, "isotope": "177Hf", "quadrupole_coupling_size_MHz": 797, "highest_NQR_line_MHz": 168}, "Zn": {"Vzz_1e21_V_per_m2": -6.73, "asymmetry": 0.0, "Vzz_axis": "along c", "isotope": "67Zn", "quadrupole_coupling_size_MHz": 19.9, "highest_NQR_line_MHz": 5.96}, "Se": {"Vzz_1e21_V_per_m2": -0.2, "asymmetry": 0.0}}}, "ground_state": {"method": "r²SCAN", "program": "dft", "energy_above_hull_meV_per_atom": 120, "magnetic_order": "none"}, "notes_on_the_results": {"notes": ["At Hf1, Hf2 and Se, a coarser mesh of k-points may change the gradient by up to a quarter, or by 0.04 × 10²¹ V/m² where it is small."]}, "run_times": {"this_property": ["r²SCAN single point with electric field gradients (9 atoms, 3,168 k-points): 28 s on 16 vCPUs (AMD EPYC).", "r²SCAN single point with electric field gradients (9 atoms, 1,377 k-points): 2.2 min on 4 vCPUs (Intel Xeon).", "Together these used 16 vCPU-minutes."]}}